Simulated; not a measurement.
{"formula": "Rb2Co[B6O7(OH)6]2·4H2O", "space_group": "P-1", "property": "electric field gradients and quadrupole couplings", "method": {"name": "r²SCAN+U (U = 2.3 eV on Co)", "program": "dft", "known_error": "In our tests on 74 crystals, none a known magnet or with a U, 83 quadrupole couplings lay typically 10% from the measured ones, but small ones can be far off, and in four salts with nearly degenerate d orbitals Fe's Mössbauer splittings were mostly 1.6 to 3 times too large."}, "notes": ["The gradients are for atoms at rest. Vzz is the tensor's principal value of largest size. A coupling is the size of eQVzz/h, for the isotope's tabulated quadrupole moment Q (Stone, IAEA, INDC(NDS)-0833, 2021). A site's number counts its element's sites in the structure's order.", "The gradients are those of the magnetic state, whose order, uneven filling of the orbitals or slight distortion can give a site a gradient or an asymmetry that the structure's symmetry forbids. Where it makes a site's atoms differ, the largest is given. An NQR line leaves out the hyperfine field of that order, which would split it.", "Our tests had no ²H. Where water or a CH₃, NH₃ or NH₄ group turns, a measured coupling is an average, and can be far smaller.", "The remaining notes are on the crystal's structure and ground state.", "In our tests on oxides, the gap in r²SCAN with a U missed measured ones by 0.5 eV on average, and was about as often too wide as too narrow.", "r²SCAN+U can choose the wrong magnetic order, or give one to a crystal that really has none."], "caution": "Some of these results are doubtful; see the notes after them.", "structure": {"cell": {"a": 7.541, "b": 7.845, "c": 10.89, "alpha": 107.96, "beta": 94.9, "gamma": 90.6}, "sites": [["Rb", "2i", 0.2668, 0.6339, 0.6051], ["Co", "1a", 0, 0, 0], ["H", "2i", 0.0252, 0.3535, 0.0355], ["H", "2i", 0.1207, 0.0458, 0.6009], ["H", "2i", 0.1256, 0.3034, 0.2626], ["H", "2i", 0.1356, 0.9792, 0.7888], ["H", "2i", 0.1917, 0.2797, 0.7676], ["H", "2i", 0.2793, 0.1843, 0.1053], ["H", "2i", 0.2789, 0.4574, 0.8628], ["H", "2i", 0.3071, 0.9755, 0.8792], ["H", "2i", 0.3897, 0.4274, 0.0622], ["H", "2i", 0.3956, 0.2859, 0.6288], ["B", "2i", 0.1153, 0.5647, 0.29], ["B", "2i", 0.1279, 0.8911, 0.351], ["B", "2i", 0.1682, 0.6975, 0.1151], ["B", "2i", 0.3304, 0.0094, 0.2044], ["B", "2i", 0.3564, 0.1409, 0.4417], ["B", "2i", 0.4572, 0.7579, 0.0407], ["O", "2i", 0.0247, 0.7483, 0.037], ["O", "2i", 0.0548, 0.0606, 0.6771], ["O", "2i", 0.1034, 0.4152, 0.3296], ["O", "2i", 0.1171, 0.5501, 0.1611], ["O", "2i", 0.1271, 0.726, 0.3836], ["O", "2i", 0.1842, 0.9277, 0.8571], ["O", "2i", 0.2059, 0.1128, 0.1439], ["O", "2i", 0.2237, 0.0314, 0.4566], ["O", "2i", 0.222, 0.8617, 0.2279], ["O", "2i", 0.276, 0.3781, 0.7744], ["O", "2i", 0.3238, 0.6388, 0.041], ["O", "2i", 0.4087, 0.2988, 0.0391], ["O", "2i", 0.4171, 0.1235, 0.3243], ["O", "2i", 0.4374, 0.2755, 0.5449], ["O", "2i", 0.463, 0.9318, 0.1154]], "relaxed_in": "r²SCAN+U (U = 2.3 eV on Co)", "starting_structure": "a calculated one from the Alexandria database"}, "values": {"sites": {"Rb": {"Vzz_1e21_V_per_m2": 2.21, "asymmetry": 0.86, "isotope": "87Rb", "quadrupole_coupling_size_MHz": 7.13, "highest_NQR_line_MHz": 3.98}, "Co": {"Vzz_1e21_V_per_m2": -10.5, "asymmetry": 0.81, "isotope": "59Co", "quadrupole_coupling_size_MHz": 107, "highest_NQR_line_MHz": 21.3}, "H1": {"Vzz_1e21_V_per_m2": 3.47, "asymmetry": 0.12, "isotope": "2H", "quadrupole_coupling_size_MHz": 0.24, "highest_NQR_line_MHz": 0.187}, "H2": {"Vzz_1e21_V_per_m2": 3.41, "asymmetry": 0.1, "isotope": "2H", "quadrupole_coupling_size_MHz": 0.235, "highest_NQR_line_MHz": 0.182}, "H3": {"Vzz_1e21_V_per_m2": 3.42, "asymmetry": 0.08, "isotope": "2H", "quadrupole_coupling_size_MHz": 0.237, "highest_NQR_line_MHz": 0.182}, "H4": {"Vzz_1e21_V_per_m2": 2.72, "asymmetry": 0.14, "isotope": "2H", "quadrupole_coupling_size_MHz": 0.188, "highest_NQR_line_MHz": 0.148}, "H5": {"Vzz_1e21_V_per_m2": 3.67, "asymmetry": 0.12, "isotope": "2H", "quadrupole_coupling_size_MHz": 0.254, "highest_NQR_line_MHz": 0.198}, "H6": {"Vzz_1e21_V_per_m2": 3.04, "asymmetry": 0.09, "isotope": "2H", "quadrupole_coupling_size_MHz": 0.21, "highest_NQR_line_MHz": 0.163}, "H7": {"Vzz_1e21_V_per_m2": 3.93, "asymmetry": 0.11, "isotope": "2H", "quadrupole_coupling_size_MHz": 0.272, "highest_NQR_line_MHz": 0.211}, "H8": {"Vzz_1e21_V_per_m2": 3.54, "asymmetry": 0.09, "isotope": "2H", "quadrupole_coupling_size_MHz": 0.245, "highest_NQR_line_MHz": 0.189}, "H9": {"Vzz_1e21_V_per_m2": 3.56, "asymmetry": 0.09, "isotope": "2H", "quadrupole_coupling_size_MHz": 0.246, "highest_NQR_line_MHz": 0.19}, "H10": {"Vzz_1e21_V_per_m2": 3.75, "asymmetry": 0.07, "isotope": "2H", "quadrupole_coupling_size_MHz": 0.259, "highest_NQR_line_MHz": 0.199}, "B1": {"Vzz_1e21_V_per_m2": 2.47, "asymmetry": 0.21, "Vzz_axis": "at 89° to its shortest bond (to O)", "isotope": "11B", "quadrupole_coupling_size_MHz": 2.42, "highest_NQR_line_MHz": 1.22}, "B2": {"Vzz_1e21_V_per_m2": 0.89, "asymmetry": 0.16, "Vzz_axis": "towards a neighbouring O", "isotope": "11B", "quadrupole_coupling_size_MHz": 0.876, "highest_NQR_line_MHz": 0.44}, "B3": {"Vzz_1e21_V_per_m2": 0.63, "asymmetry": 0.54, "Vzz_axis": "towards a neighbouring O", "isotope": "11B", "quadrupole_coupling_size_MHz": 0.615, "highest_NQR_line_MHz": 0.322}, "B4": {"Vzz_1e21_V_per_m2": 0.68, "asymmetry": 0.75, "Vzz_axis": "towards a neighbouring O", "isotope": "11B", "quadrupole_coupling_size_MHz": 0.668, "highest_NQR_line_MHz": 0.364}, "B5": {"Vzz_1e21_V_per_m2": 2.43, "asymmetry": 0.12, "Vzz_axis": "at 89° to its shortest bond (to O)", "isotope": "11B", "quadrupole_coupling_size_MHz": 2.39, "highest_NQR_line_MHz": 1.2}, "B6": {"Vzz_1e21_V_per_m2": 2.5, "asymmetry": 0.11, "Vzz_axis": "at 89° to its shortest bond (to O)", "isotope": "11B", "quadrupole_coupling_size_MHz": 2.46, "highest_NQR_line_MHz": 1.23}, "O1": {"Vzz_1e21_V_per_m2": -12.1, "asymmetry": 0.83, "isotope": "17O", "quadrupole_coupling_size_MHz": 7.46, "highest_NQR_line_MHz": 2.03}, "O2": {"Vzz_1e21_V_per_m2": 11.0, "asymmetry": 1.0, "isotope": "17O", "quadrupole_coupling_size_MHz": 6.8, "highest_NQR_line_MHz": 1.8}, "O3": {"Vzz_1e21_V_per_m2": 10.7, "asymmetry": 0.4, "isotope": "17O", "quadrupole_coupling_size_MHz": 6.61, "highest_NQR_line_MHz": 1.93}, "O4": {"Vzz_1e21_V_per_m2": 8.75, "asymmetry": 0.44, "isotope": "17O", "quadrupole_coupling_size_MHz": 5.42, "highest_NQR_line_MHz": 1.57}, "O5": {"Vzz_1e21_V_per_m2": 8.53, "asymmetry": 0.12, "isotope": "17O", "quadrupole_coupling_size_MHz": 5.28, "highest_NQR_line_MHz": 1.58}, "O6": {"Vzz_1e21_V_per_m2": -11.8, "asymmetry": 0.84, "isotope": "17O", "quadrupole_coupling_size_MHz": 7.33, "highest_NQR_line_MHz": 1.99}, "O7": {"Vzz_1e21_V_per_m2": -9.45, "asymmetry": 0.92, "isotope": "17O", "quadrupole_coupling_size_MHz": 5.85, "highest_NQR_line_MHz": 1.57}, "O8": {"Vzz_1e21_V_per_m2": 8.68, "asymmetry": 0.32, "isotope": "17O", "quadrupole_coupling_size_MHz": 5.37, "highest_NQR_line_MHz": 1.58}, "O9": {"Vzz_1e21_V_per_m2": -12.9, "asymmetry": 0.02, "isotope": "17O", "quadrupole_coupling_size_MHz": 8.01, "highest_NQR_line_MHz": 2.4}, "O10": {"Vzz_1e21_V_per_m2": -14.6, "asymmetry": 0.8, "isotope": "17O", "quadrupole_coupling_size_MHz": 9.01, "highest_NQR_line_MHz": 2.46}, "O11": {"Vzz_1e21_V_per_m2": 7.78, "asymmetry": 0.32, "isotope": "17O", "quadrupole_coupling_size_MHz": 4.81, "highest_NQR_line_MHz": 1.42}, "O12": {"Vzz_1e21_V_per_m2": 10.9, "asymmetry": 0.69, "isotope": "17O", "quadrupole_coupling_size_MHz": 6.77, "highest_NQR_line_MHz": 1.89}, "O13": {"Vzz_1e21_V_per_m2": 8.78, "asymmetry": 0.22, "isotope": "17O", "quadrupole_coupling_size_MHz": 5.43, "highest_NQR_line_MHz": 1.61}, "O14": {"Vzz_1e21_V_per_m2": 11.3, "asymmetry": 0.35, "isotope": "17O", "quadrupole_coupling_size_MHz": 7.02, "highest_NQR_line_MHz": 2.06}, "O15": {"Vzz_1e21_V_per_m2": 8.41, "asymmetry": 0.22, "isotope": "17O", "quadrupole_coupling_size_MHz": 5.21, "highest_NQR_line_MHz": 1.55}}}, "ground_state": {"method": "r²SCAN+U", "program": "dft", "energy_above_hull_meV_per_atom": 0, "magnetic_order": "ferromagnetic", "kind_of_order_is_decided_in_this_method": false}, "notes_on_the_results": {"notes": ["By Löwdin's projections, B1's p orbital along the axis of Vzz holds 0.53 electrons, and the two across it 0.61 each on average; B5's p orbital along the axis of Vzz holds 0.53 electrons, and the two across it 0.61 each on average; B6's p orbital along the axis of Vzz holds 0.52 electrons, and the two across it 0.61 each on average. These counts move charge from anions to cations, so they compare only between sites with like neighbours, and to about 0.03 electron. In our tests an imbalance of under 0.2 electron followed the gradient poorly.", "Where the asymmetry is near 1, Vzz's sign and axis say little.", "The remaining notes are on the crystal's structure and ground state.", "The magnetic order is undecided, since the lowest states are too close to rank with confidence. The spins lie 7.5 Å or more apart and hardly couple, so they would be paramagnetic at all but the lowest temperatures.", "The electrons with a U may settle in several states, and this is the lowest that a search found in this cell."]}, "run_times": {"this_property": ["r²SCAN+U single point with electric field gradients (65 atoms, 80 k-points, spin-polarised): 3.4 min on 16 vCPUs (Intel Xeon).", "r²SCAN+U single point (65 atoms, 80 k-points, spin-polarised): 4.1 min on 16 vCPUs (Intel Xeon).", "Together these used 2.0 vCPU-hours."]}}